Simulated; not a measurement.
{"step": "Hf(N(CH3)2)Cp(NH)* → HfCp(NH)* + N(CH3)2*", "abbreviations": {"Cp": "cyclopentadienyl, C5H5"}, "face": "HfN(100)", "about": "Part of a network of reactions for the thermal atomic layer deposition of HfN on itself. The slab was cut from the crystal at rev-vdW-DF2's lattice (a = 4.529 Å), and is 6.9 Å thick, with its lowest 50% of atoms held and Hf and N outermost. In rev-vdW-DF2 it had the lowest surface energy of 6 endings with the film's own formula, of 6 low-index faces that aren't polar, each in its smallest cell. In rev-vdW-DF2's tests of this slab with Cl, CO and an adatom, a finer k-mesh than the energies' moved an energy of adsorption by up to 0.02 eV (1.1%), a wider cell (where the site was the same) by 0.01 eV (0.6%), and more held layers by 0.07 eV (3.0%), where the percentages are of those energies' mean size. Its low work function can bring the program's warning of density in the vacuum, but 7.5 Å more vacuum moved the energies of NH₃, NH₂ and Br by at most 0.001 eV (0.1% of their binding). Vibrations are taken on a rigid slab, so by the reduced mass the stretch of a bond to one of its N, other than H's, can be a quarter or more too low.", "method": "Plane-wave PAW DFT in our DFT code. rev-vdW-DF2 made the structures and vibrations, from starts that learned potentials proposed, and r²SCAN+rVV10, optB88-vdW and RPBE are single points on those structures. optB88-vdW is close kin to rev-vdW-DF2, so their agreement shows little, and RPBE has no dispersion, so it binds large fragments too weakly. A star marks what is adsorbed. Each fragment is alone in its cell on a clean face, where a film that grows is crowded and rough. Energies are electronic, with no zero-point energy unless they say so. The slab is Hf60N60, with its lowest 60 atoms held, in a cell of 1.54 nm² by 25 Å, with a dipole correction. Its k-mesh is 2×2 shifted for structures and 3×3 shifted for energies, which are extrapolated from a Gaussian smearing of 0.2 eV. Each energy had a search for lower electronic states. rev-vdW-DF2's also tested for a magnet, and the other methods have spin only where it found one. Wavenumbers are with the slab held still, so by the reduced mass the stretch of a bond to one of its atoms is too low, by up to about half where that atom is much the lighter. Reactants and products are each at their lowest found, and apart, from runs that aren't among those timed here. Atoms count as bonded within 1.22 times the sum of their covalent radii plus 0.1 Å, and hollows of different stacking aren't told apart.", "search": "The learned potential PET-MAD began 18 scans and 40 guesses with the bonds half made, and refined the lowest, which it also tried at 24 other places. Another learned potential climbed from 32 copies of the lowest tops. DFT tried 1 of the lowest paths, and a lower one may exist. Moves between sites and conformers are taken to be faster than the step. One calculator jumped between all these structures, which is the likely cause of any warning on its trajectory's energy.", "known_errors": ["Against 15 barriers of small molecules on Ru, Rh, Ir and NiAl, derived from measurements (three are those of functionals that match molecular beams, one of them RPBE), the mean absolute error was 0.41 eV (46% of the mean size) in rev-vdW-DF2, 0.50 (55%) in r²SCAN+rVV10, 0.35 (39%) in optB88-vdW and 0.16 (18%) in RPBE. On average rev-vdW-DF2 put the 7 from the gas 0.56 eV (77%) too low, the 5 splittings on the surface 0.29 eV (31%) too low and the 3 recombinations 0.28 eV (22%) too high. In rev-vdW-DF2, 29 differences between them of over 0.2 eV (0.87 on average) were 58% off, and 86% had the right sign. So rev-vdW-DF2 missed our pass mark (0.2 eV and 25%, with differences under 50% off and 85% right in sign). RPBE met it. Trends between faces are barely tested. No measured case had a halogen, a precursor or a large ligand, or was on Mo or a silicide.", "In all 26 whole reactions that were checked against tabulated enthalpies (of metal halides, carbonyls and RuO₄), all four methods put the way from the gaseous precursor to the film too far uphill, by a mean 1.6 to 1.9 eV a molecule (47% to 57% of the mean size). Their spread doesn't show this error, and how it's shared among the steps is unknown.", "A random 162 steps were searched again on PET-MAD alone, about three times as hard and from another seed. In rev-vdW-DF2 its top was over 0.1 eV lower (about 14% of a typical barrier) in 24, and that much higher in 11. Only 10 of the lower ones were converged saddles that lead to the products, and those were at most 0.5 eV lower.", "As a test of the program alone, VASP made r²SCAN+rVV10 single points on the same structures for 1099 steps of smaller fragments without spin. Its barriers differed from our DFT code's by a mean 0.004 eV (0.6% of their mean size), and by at most 0.03."], "outcome": "The top is a saddle that was converged on DFT's forces, with a negative curvature along its mode. DFT relaxations from its two sides gave the structures before and after it. Those could stop at 0.05 eV/Å, so either may be a shelf and no true minimum.", "top_above_the_reactants_eV": {"rev-vdW-DF2": 1.38, "r²SCAN+rVV10": 1.33, "optB88-vdW": 1.32, "RPBE": 1.34, "range": "0.06 eV, 4% of their mean size (0.06 eV without RPBE)"}, "reaction_energy_eV": {"rev-vdW-DF2": 0.79, "r²SCAN+rVV10": 0.7, "optB88-vdW": 0.74, "RPBE": 0.44, "range": "0.35 eV, 52% of their mean size (0.09 eV without RPBE)", "signs": "agree"}, "rates": {"about": "By transition-state theory, at kT/h over the highest in free energy of the top and the two sides, with no tunnelling, diffusion or count of equivalent paths. Where two fragments meet, a constant is per site, and is to be multiplied by both coverages. The adsorbate's atoms vibrate harmonically on a rigid slab, with imaginary modes and those under 50 cm⁻¹ raised to that, which understates the entropy of what is loosely bound.", "°C": [200, 300, 400], "forward": {"rev-vdW-DF2_zero_point_change_to_the_top_eV": -0.06, "rev-vdW-DF2_prefactor_over_the_top_at_300_°C_per_s": "1.2e+13", "log10_rate_constant_per_s": {"rev-vdW-DF2": [-1.0, 1.5, 3.3], "r²SCAN+rVV10": [-0.5, 1.9, 3.6], "optB88-vdW": [-0.4, 2.0, 3.7], "RPBE": [-0.5, 1.9, 3.6], "range": [0.6, 0.5, 0.4], "range_without_RPBE": [0.6, 0.5, 0.4]}}, "backward": {"rev-vdW-DF2_zero_point_change_to_the_top_eV": 0.02, "rev-vdW-DF2_prefactor_over_the_top_at_300_°C_per_s": "2.1e+11", "log10_rate_constant_per_s": {"rev-vdW-DF2": [4.9, 6.0, 6.8], "r²SCAN+rVV10": [4.4, 5.6, 6.5], "optB88-vdW": [4.9, 6.0, 6.8], "RPBE": [1.6, 3.3, 4.4], "range": [3.3, 2.7, 2.4], "range_without_RPBE": [0.5, 0.4, 0.3]}}}, "in_rev-vdW-DF2": {"apart": {"Hf(N(CH3)2)Cp(NH)*": "Hf to 4 Hf and 1 N; N to 1 Hf (×2)", "HfCp(NH)*": "Hf to 4 Hf and 1 N; C to 1 Hf; N to 1 Hf", "N(CH3)2*": "N to 1 Hf"}, "along_the_path": {"before": {"eV_against_the_top_on_the_structures_mesh": -1.37, "parting_Hf1–N6_Å": 2.25, "bonded": "Hf to 4 Hf and 1 N; N to 1 Hf (×2)"}, "top": {"eV_against_the_top_on_the_structures_mesh": 0.0, "parting_Hf1–N6_Å": 3.47, "bonded": "Hf to 4 Hf and 1 N; N to 1 Hf (×2)"}, "after": {"eV_against_the_top_on_the_structures_mesh": -0.65, "parting_Hf1–N6_Å": 5.04, "bonded": "Hf to 4 Hf and 1 N; N to 1 Hf (×2)"}}, "at_the_top": {"bonds_to_the_slab_Å": {"Hf1–N(s)": [2.14], "Hf1–Hf(s)": [3.06, 3.09, 3.18, 3.29], "N6–Hf(s)": [2.21], "N21–Hf(s)": [2.1]}, "own_bonds_Å": {"C2–N6": 1.46, "N6–C7": 1.46, "Hf1–C11": 2.54, "Hf1–C13": 2.54, "C11–C13": 1.43, "Hf1–C15": 2.54, "C13–C15": 1.43, "Hf1–C17": 2.53, "C15–C17": 1.42, "Hf1–C19": 2.54, "C11–C19": 1.42, "C17–C19": 1.42, "Hf1–N21": 2.02}, "bader_charge_e": -0.96, "bader_charges_e": {"Hf1": 1.5, "C2": 0.33, "N6": -1.15, "C7": 0.34, "C11": -0.15, "C13": -0.25, "C15": -0.15, "C17": -0.15, "C19": -0.16, "N21": -1.45}, "work_function_eV": {"clean": 2.87, "with_it": 3.01}, "d_band_centre_of_the_bonded_atoms_when_clean_eV": 1.44, "largest_move_of_a_slab_atom_Å": 0.28, "wavenumbers_cm-1": "154i 49 65 73 84 91 108 119 136 162 187 208 236 253 259 268 281 306 434 449 480 587 590 594 617 735 753 763 816 825 849 858 916 984 989 1020 1038 1048 1051 1097 1103 1118 1190 1234 1338 1349 1368 1387 1388 1405 1407 1412 1428 1442 2808 2811 2845 2866 2892 3004 3005 3123 3134 3144 3151 3433", "structure_Å": "Hf1 0.00 0.00 2.14; C2 -1.74 3.29 2.90; H3 -2.34 4.17 3.21; H4 -1.39 2.80 3.84; H5 -0.84 3.63 2.37; N6 -2.52 2.39 2.06; C7 -3.69 1.99 2.82; H8 -4.37 2.85 3.03; H9 -3.42 1.55 3.80; H10 -4.29 1.23 2.29; C11 0.12 -2.19 3.41; H12 0.87 -2.94 3.16; C13 -1.21 -2.11 2.88; H14 -1.69 -2.87 2.25; C15 -1.87 -1.02 3.52; H16 -2.90 -0.71 3.34; C17 -0.97 -0.44 4.44; H18 -1.18 0.42 5.08; C19 0.25 -1.16 4.38; H20 1.15 -0.95 4.96; N21 0.95 1.78 2.19; H22 1.34 2.36 2.93; Hf(s) -2.19 1.40 0.12; Hf(s) 1.03 2.09 0.11; Hf(s) -1.37 -1.85 -0.06; Hf(s) 1.84 -1.11 -0.04; N(s) -0.19 0.17 0.02"}}, "notes": ["Whatever has over nine atoms other than H is in a wider cell than the rest. Each energy is taken against its own cell's clean slab."], "run_times": ["a search for a fragment's poses with the learned potential PET-MAD (142 atoms): 1,361 s on 16 vCPUs (Intel Xeon).", "a search for a step's saddles with the learned potential PET-MAD (142 atoms): 2,359 s on 16 vCPUs (Intel Xeon).", "rev-vdW-DF2 search for a saddle and its ends in our DFT code, with the learned potential PET-MAD choosing the steps (142 atoms): 4,714 s on 16 vCPUs (Intel Xeon).", "rev-vdW-DF2 relaxation of a slab in our DFT code (120 atoms): 125 s on 16 vCPUs (AMD EPYC).", "a run of our DFT code that needed more memory, 5 runs (120 to 142 atoms): 1,073 to 5,815 s each on 16 vCPUs (AMD EPYC, Intel Xeon).", "rev-vdW-DF2 single point on a slab in our DFT code, with a search for lower electronic states, 2 runs (120 to 142 atoms): 875 to 928 s each on 32 vCPUs (AMD EPYC).", "r²SCAN+rVV10 single point on a slab in our DFT code, with a search for lower electronic states, 2 runs (120 to 142 atoms): 685 to 899 s each on 16 vCPUs (Intel Xeon).", "optB88-vdW single point on a slab in our DFT code, with a search for lower electronic states, 2 runs (120 to 142 atoms): 219 to 265 s each on 16 vCPUs (AMD EPYC, Intel Xeon).", "RPBE single point on a slab in our DFT code, with a search for lower electronic states, 2 runs (120 to 142 atoms): 162 to 209 s each on 16 vCPUs (AMD EPYC).", "rev-vdW-DF2 single point on a slab in our DFT code, with a search for lower electronic states (120 atoms): 70 s on 16 vCPUs (AMD EPYC).", "searches for saddles and their ends with a learned potential, and not DFT (142 atoms): 30 s on one shared H100.", "rev-vdW-DF2 force constants of an adsorbate by finite differences in our DFT code, 4 runs (142 atoms): 1,539 to 2,208 s each on 32 vCPUs (AMD EPYC, Intel Xeon)."]}